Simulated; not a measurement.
{"formula": "Cs3BaGe2Cl9", "space_group": "P-3m1", "property": "Bader charges", "method": {"name": "r²SCAN+rVV10, with Bader's analysis of the density", "program": "our DFT code", "known_error": "In our tests on over 100 crystals, our DFT code's and VASP's mean charges of an element differed by 0.01 e in the median, and by about 0.3 e at most, in perchlorates, where our DFT code's match a calculation with all the electrons."}, "notes": ["A Bader charge is not an oxidation state: in a salt it's usually smaller, and in an alloy it also counts how the atoms share the space.", "Our own script averages the atoms' charges, and gives any maximum of the density on a bond between two like atoms of a non-metal or metalloid to those atoms.", "The remaining notes are on the crystal's structure and ground state.", "The gap of a halide in r²SCAN+rVV10 is typically 25 to 35% too narrow, by our tests."], "structure": {"cell": {"a": 7.652, "c": 9.709}, "sites": [["Cs", "1a", 0, 0, 0], ["Cs", "2d", "1/3", "2/3", 0.2983], ["Ba", "1b", 0, 0, 0.5], ["Ge", "2d", "1/3", "2/3", 0.846], ["Cl", "3e", 0.5, 0, 0], ["Cl", "6i", 0.1756, 0.8244, 0.6885]], "relaxed_in": "r²SCAN+rVV10", "starting_structure": "a calculated one from the Alexandria database"}, "values": {"mean_charges_e": {"Cs": 0.89, "Ba": 1.57, "Ge": 1.19, "Cl": -0.74}, "mean_basin_volumes_Å3": {"Cs": 41.0, "Ba": 26.0, "Ge": 15.6, "Cl": 34.2}}, "ground_state": {"method": "r²SCAN+rVV10", "program": "our DFT code", "energy_above_hull_meV_per_atom": 68, "magnetic_order": "none"}, "run_times": {"this_property": ["Our DFT code, r²SCAN+rVV10 single point with Bader charges (15 atoms, 100 k-points): 52 s on 4 vCPUs (Intel Xeon)."]}}